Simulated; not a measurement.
{"material": "amorphous Sc₀.₉La₀.₁O₀.₉₁N₀.₃₉ on GaN", "family": "amorphous insulators on GaN and silicon carbide", "design": {"channel": "GaN", "host": "Sc", "guest": "La", "share": 0.1, "nitrogen": 0.3}, "what": "one cell of amorphous Sc₀.₉La₀.₁O₀.₉₁N₀.₃₉", "formula": "La5Sc41N18O42", "method": "Quenched from the melt with the learned potential PET-MAD, which also gave the vibrations, and relaxed with its cell in r²SCAN (our DFT code). The gap with vibrations is from one snapshot, so its difference from the gap at rest is noisy. A gap is at Γ. It passes over one filled level for every 20 anions, and up to as many empty ones that are spread over fewer than ten atoms. The optical permittivity is from r²SCAN in VASP.", "check_against_measurements": {"summary": "Barriers for holes were compared with 18 photoemission values from three groups, mostly of simple oxides on GaN. A change of insulator within one group's values was 0.63 eV off, against 1.03 eV for predicting no change, but among the metal oxides alone it was hardly better than predicting no change. Barriers for electrons failed the same check (1.6 eV off, no better than no change), and oxynitrides, the interface's own dipole and the other properties are unchecked.", "properties": {"barrier for holes": {"bar": "missed, with an error in a change of 0.63 eV, where 0.5 was allowed and predicting no change gives 1.03", "least_change_taken_as_resolved": "0.65 eV"}}, "failed": {"barrier for electrons": "an error in a change of 1.63 eV, against a bar of 0.50 and 1.60 for predicting no change"}}, "known_limit": "Against 12 measured cases on GaN and SiC, ten of this method's conduction edges were within about 0.8 eV, as often high as low. MgO's was about 3 eV too low, and that of an oxide of Al and Ti 1.5 eV too high. So a change in the barrier for electrons between insulators was no better than predicting none.", "caveats": ["By our own rule, a cell is partly crystallised if its cations' strongest Bragg peak is over half a perfect crystal's. Glassy ones have 0.15 to 0.4 of it, and some lie between.", "The hybrid's gaps of these glasses can miss those of real films by about 2 eV either way. Silica's is 9.9 eV against a measured 8.9 (Afanas'ev and Stesmans, 2000), and MgO's barriers on GaN are 2.3 eV for holes and 0.1 for electrons, against a measured 1.2 and 2.8 (Supardan and colleagues, 2019)."], "quench_ps": 13.8, "partly_crystallised": false, "gap_ev": {"r2scan": 2.881, "hse06": 3.706, "dielectric_dependent_pbe0": 4.044, "dielectric_dependent_pbe0_with_vibrations": 3.818}, "cations": {"La": {"anions_around": 6.6, "median_bond_angstrom": 2.526}, "Sc": {"anions_around": 5.488, "median_bond_angstrom": 2.128}}, "largest_force_left_ev_angstrom": 0.042, "structure_from_learned_potential": {"lattice_angstrom": [[11.324, 0.0, 0.0], [0.0, 11.324, 0.0], [0.0, 0.0, 11.324]], "sites_fractional": [["O", 0.4173, 0.1618, 0.0164], ["Sc", 0.2407, 0.919, 0.9246], ["Sc", 0.5298, 0.6531, 0.6553], ["O", 0.0209, 0.1115, 0.7334], ["Sc", 0.7574, 0.1972, 0.182], ["Sc", 0.0339, 0.0139, 0.1215], ["Sc", 0.795, 0.5304, 0.6095], ["Sc", 0.972, 0.8395, 0.4149], ["Sc", 0.0131, 0.687, 0.6979], ["Sc", 0.0545, 0.5307, 0.4772], ["O", 0.1696, 0.6513, 0.5885], ["O", 0.3511, 0.2712, 0.6998], ["O", 0.3854, 0.7657, 0.559], ["Sc", 0.461, 0.9169, 0.4599], ["O", 0.0815, 0.1913, 0.1666], ["O", 0.971, 0.6239, 0.1218], ["O", 0.3506, 0.0418, 0.5119], ["Sc", 0.0299, 0.4795, 0.826], ["O", 0.8151, 0.8157, 0.3247], ["O", 0.5523, 0.0466, 0.3511], ["O", 0.4237, 0.4938, 0.6108], ["N", 0.1742, 0.5823, 0.8206], ["O", 0.5955, 0.8149, 0.2373], ["Sc", 0.5577, 0.2789, 0.0142], ["Sc", 0.7622, 0.8804, 0.6297], ["N", 0.5853, 0.2706, 0.199], ["O", 0.1673, 0.3932, 0.5256], ["O", 0.2066, 0.7277, 0.0417], ["N", 0.3085, 0.1722, 0.289], ["N", 0.9217, 0.6346, 0.8583], ["N", 0.6433, 0.7077, 0.9752], ["O", 0.0257, 0.9722, 0.297], ["Sc", 0.5146, 0.8295, 0.8708], ["Sc", 0.9559, 0.0925, 0.4075], ["Sc", 0.5531, 0.5462, 0.902], ["Sc", 0.9749, 0.9583, 0.8358], ["O", 0.9818, 0.3566, 0.955], ["N", 0.572, 0.3304, 0.4671], ["O", 0.746, 0.0124, 0.1375], ["Sc", 0.49, 0.4852, 0.4437], ["O", 0.9583, 0.0847, 0.9662], ["Sc", 0.7507, 0.0391, 0.9478], ["Sc", 0.1201, 0.6109, 0.218], ["O", 0.4387, 0.5561, 0.0594], ["N", 0.0597, 0.6834, 0.3752], ["O", 0.5871, 0.9786, 0.946], ["O", 0.2207, 0.0889, 0.8635], ["Sc", 0.8959, 0.5109, 0.2614], ["La", 0.5644, 0.3411, 0.6838], ["O", 0.2129, 0.4924, 0.1002], ["Sc", 0.2307, 0.7483, 0.4477], ["Sc", 0.3324, 0.2422, 0.875], ["Sc", 0.6683, 0.71, 0.3671], ["N", 0.6593, 0.5396, 0.7483], ["O", 0.5232, 0.5651, 0.2778], ["Sc", 0.0459, 0.7159, 0.9595], ["Sc", 0.7569, 0.7095, 0.8229], ["O", 0.3571, 0.3996, 0.3508], ["Sc", 0.0708, 0.2023, 0.889], ["N", 0.0788, 0.4392, 0.2916], ["N", 0.1153, 0.8355, 0.8031], ["Sc", 0.6492, 0.4493, 0.1962], ["Sc", 0.8068, 0.375, 0.9898], ["O", 0.7776, 0.3322, 0.6131], ["N", 0.4205, 0.6572, 0.8229], ["N", 0.7228, 0.2178, 0.975], ["Sc", 0.3566, 0.5087, 0.212], ["Sc", 0.2614, 0.4256, 0.6699], ["O", 0.1243, 0.3287, 0.7631], ["O", 0.3322, 0.8858, 0.3344], ["La", 0.2132, 0.0307, 0.6579], ["O", 0.2055, 0.2825, 0.9939], ["O", 0.7434, 0.6062, 0.234], ["Sc", 0.7489, 0.318, 0.4387], ["La", 0.5256, 0.0015, 0.1383], ["Sc", 0.2272, 0.0312, 0.3717], ["La", 0.9901, 0.2846, 0.6157], ["Sc", 0.2789, 0.7289, 0.7251], ["Sc", 0.0791, 0.3609, 0.1132], ["N", 0.8659, 0.9697, 0.5039], ["O", 0.9763, 0.8648, 0.0285], ["N", 0.825, 0.3732, 0.1714], ["Sc", 0.7266, 0.9778, 0.3717], ["Sc", 0.4812, 0.22, 0.3455], ["O", 0.6352, 0.8633, 0.4841], ["N", 0.8021, 0.1648, 0.3567], ["Sc", 0.261, 0.1553, 0.1176], ["N", 0.2131, 0.9786, 0.1067], ["N", 0.974, 0.5014, 0.6495], ["O", 0.1132, 0.1633, 0.465], ["O", 0.8575, 0.474, 0.4345], ["La", 0.8093, 0.7768, 0.1192], ["Sc", 0.2915, 0.5903, 0.9558], ["O", 0.8467, 0.7189, 0.6228], ["O", 0.3556, 0.8928, 0.7951], ["O", 0.6464, 0.4464, 0.0236], ["Sc", 0.1971, 0.3089, 0.3685], ["O", 0.6274, 0.6, 0.5037], ["O", 0.6145, 0.7952, 0.7238], ["Sc", 0.2874, 0.8242, 0.1705], ["Sc", 0.5351, 0.6967, 0.1201], ["O", 0.1422, 0.8973, 0.4963], ["O", 0.4241, 0.8289, 0.0585], ["O", 0.2882, 0.6628, 0.2735], ["O", 0.4709, 0.3666, 0.88], ["N", 0.8099, 0.9095, 0.8103]]}, "structure_after_r2scan": {"lattice_angstrom": [[11.405, -0.107, 0.222], [-0.107, 11.192, 0.039], [0.222, 0.039, 11.357]], "sites_fractional": [["O", 0.4175, 0.1607, 0.0175], ["Sc", 0.2386, 0.9148, 0.9251], ["Sc", 0.5341, 0.6567, 0.6576], ["O", 0.0245, 0.1041, 0.7368], ["Sc", 0.7579, 0.1959, 0.1795], ["Sc", 0.035, 0.0112, 0.1216], ["Sc", 0.7957, 0.5294, 0.608], ["Sc", 0.967, 0.8364, 0.4218], ["Sc", 0.0147, 0.6897, 0.6932], ["Sc", 0.0508, 0.5257, 0.4766], ["O", 0.1706, 0.6455, 0.5882], ["O", 0.3463, 0.276, 0.7047], ["O", 0.3814, 0.7704, 0.5597], ["Sc", 0.4594, 0.9164, 0.4577], ["O", 0.0802, 0.1877, 0.1735], ["O", 0.9762, 0.6225, 0.1215], ["O", 0.3496, 0.0437, 0.5096], ["Sc", 0.025, 0.4776, 0.8229], ["O", 0.8144, 0.8169, 0.326], ["O", 0.553, 0.0484, 0.3518], ["O", 0.4186, 0.4988, 0.6117], ["N", 0.1765, 0.5742, 0.8218], ["O", 0.5966, 0.8173, 0.2404], ["Sc", 0.5627, 0.2779, 0.0126], ["Sc", 0.7655, 0.8842, 0.63], ["N", 0.5835, 0.2638, 0.1953], ["O", 0.1616, 0.3894, 0.5261], ["O", 0.2109, 0.7296, 0.0347], ["N", 0.3087, 0.1723, 0.2874], ["N", 0.9214, 0.6359, 0.858], ["N", 0.6464, 0.711, 0.9777], ["O", 0.0204, 0.963, 0.2934], ["Sc", 0.5146, 0.8336, 0.8741], ["Sc", 0.9583, 0.0958, 0.391], ["Sc", 0.5537, 0.5456, 0.9044], ["Sc", 0.9779, 0.9513, 0.8441], ["O", 0.9844, 0.3585, 0.9607], ["N", 0.5731, 0.3376, 0.457], ["O", 0.7481, 0.0105, 0.1319], ["Sc", 0.4848, 0.4898, 0.4435], ["O", 0.9581, 0.0843, 0.9699], ["Sc", 0.7538, 0.0428, 0.946], ["Sc", 0.1211, 0.6092, 0.2186], ["O", 0.4381, 0.5586, 0.0588], ["N", 0.0597, 0.6824, 0.3759], ["O", 0.5893, 0.9863, 0.9435], ["O", 0.2193, 0.0869, 0.8643], ["Sc", 0.8943, 0.514, 0.2619], ["La", 0.5567, 0.346, 0.6788], ["O", 0.2156, 0.489, 0.1037], ["Sc", 0.2275, 0.747, 0.4471], ["Sc", 0.3367, 0.2382, 0.8785], ["Sc", 0.6668, 0.713, 0.3677], ["N", 0.6585, 0.545, 0.7464], ["O", 0.5209, 0.5678, 0.2757], ["Sc", 0.05, 0.7072, 0.9574], ["Sc", 0.7583, 0.7142, 0.8255], ["O", 0.3554, 0.4003, 0.3532], ["Sc", 0.0728, 0.2015, 0.8882], ["N", 0.0769, 0.4373, 0.2934], ["N", 0.1203, 0.8324, 0.7971], ["Sc", 0.6464, 0.4462, 0.2014], ["Sc", 0.8102, 0.3847, 0.9944], ["O", 0.7703, 0.33, 0.611], ["N", 0.4231, 0.6561, 0.8243], ["N", 0.7306, 0.2232, 0.9761], ["Sc", 0.3558, 0.5089, 0.2128], ["Sc", 0.2533, 0.4271, 0.6689], ["O", 0.112, 0.3275, 0.7581], ["O", 0.3336, 0.8865, 0.332], ["La", 0.2112, 0.0229, 0.6612], ["O", 0.206, 0.2813, 0.9923], ["O", 0.7442, 0.6063, 0.2364], ["Sc", 0.7502, 0.3184, 0.4371], ["La", 0.5266, 0.0038, 0.141], ["Sc", 0.2299, 0.0305, 0.377], ["La", 0.9836, 0.2719, 0.6175], ["Sc", 0.2816, 0.7246, 0.7251], ["Sc", 0.0795, 0.3586, 0.1143], ["N", 0.8649, 0.9784, 0.5006], ["O", 0.985, 0.8623, 0.0216], ["N", 0.8216, 0.3756, 0.1756], ["Sc", 0.726, 0.9801, 0.373], ["Sc", 0.4795, 0.2206, 0.3458], ["O", 0.6332, 0.8657, 0.488], ["N", 0.8021, 0.1651, 0.3511], ["Sc", 0.2606, 0.1543, 0.1195], ["N", 0.2125, 0.977, 0.1058], ["N", 0.9683, 0.5008, 0.6495], ["O", 0.1083, 0.1612, 0.4614], ["O", 0.8577, 0.4757, 0.4352], ["La", 0.8115, 0.7794, 0.1197], ["Sc", 0.2931, 0.5857, 0.9556], ["O", 0.858, 0.7274, 0.613], ["O", 0.3596, 0.8915, 0.7995], ["O", 0.6463, 0.449, 0.0281], ["Sc", 0.1943, 0.3089, 0.3688], ["O", 0.6244, 0.6012, 0.503], ["O", 0.6194, 0.799, 0.7274], ["Sc", 0.2865, 0.8247, 0.1689], ["Sc", 0.5355, 0.6984, 0.1237], ["O", 0.1378, 0.8948, 0.4961], ["O", 0.4289, 0.8299, 0.0618], ["O", 0.2864, 0.6629, 0.2712], ["O", 0.4773, 0.3651, 0.8803], ["N", 0.8142, 0.9102, 0.81]]}, "run_times": ["r²SCAN and HSE06 on the channel's crystal in our DFT code (4 atoms): 11 s on 16 vCPUs (Intel Xeon).", "melt, quench and vibrations of the glass with PET-MAD, 6 runs (106 atoms): 1,883 to 1,983 s each on 4 vCPUs (AMD EPYC).", "r²SCAN relaxation of the glass in our DFT code, 6 runs (106 atoms): 200 to 492 s each on 16 vCPUs (AMD EPYC, Intel Xeon).", "levels of the glass in our DFT code, once with HSE06 and twice with dielectric-dependent PBE0, 6 runs (106 atoms): 253 to 581 s each on 16 vCPUs (AMD EPYC, Intel Xeon).", "melt and quench of the insulator on the channel with PET-MAD, 10 runs (291 atoms): 718 to 1,603 s each on 16 vCPUs (AMD EPYC, Intel Xeon).", "r²SCAN relaxation of the stack in our DFT code, 10 runs (381 atoms): 400 to 1,155 s each on 16 vCPUs (AMD EPYC, Intel Xeon)."]}